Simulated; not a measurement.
{"formula": "C7H7LiO4", "space_group": "P2_1/c", "property": "relaxed structure and formation energy", "method": {"name": "r²SCAN+rVV10", "program": "dft", "known_error": "On molecular and organic crystals with hydrogen in our tests, none with a Hubbard U, it put 14 formation energies 0.1 eV per atom below their measured enthalpies, and made volumes 5% too small, on average. Its competing phases and elements may have used any of our builds. Put on one zero, their energies agreed within 0.13 meV per atom in nine of ten, but about one magnetic run in fifty ended in another state."}, "notes": ["The hull is built from a list of measured and predicted phases of these elements, in the same method. Most of those were relaxed by a learned potential and then loosely by DFT, which in a few left the potential's cell as it was.", "The formation energy leaves out zero-point energy, which matters with so much hydrogen.", "An organic compound can lie far above the hull and still keep, since its bonds change only over high barriers.", "The groups are judged by their atoms' distances, and leave out bonds to metals.", "A label such as H1 counts that element's sites, in the structure's order.", "The formation energy is relative to bcc Li, H₂ molecules, graphite and O₂ molecules.", "Our list of phases has no other structure of this formula, so none was compared.", "The gap in r²SCAN+rVV10 is typically 20 to 30% too narrow, by our tests."], "values": {"formation_energy_eV_per_atom": -0.646, "energy_above_hull_meV_per_atom": 133, "cohesive_energy_eV_per_atom": 5.03, "band_gap_eV": 3.45, "gap_is_direct": true, "least_direct_gap_eV": 3.45, "density_g_per_cm3": 1.5, "volume_Å3_per_atom": 9.46, "magnetic_order": "none", "covalent_groups_of_non_metals_per_formula_unit": {"H2O": 1, "C7H5O3": 1}, "dimensions_of_bonding": 2, "is_polar": false, "nearest_neighbours_Å": {"H–O": 0.98, "H–C": 1.08, "C–O": 1.26, "C–C": 1.38, "Li–O": 1.88}, "neighbours": {"Li": "4 O (2 at 1.88, 1 at 1.98 and 1 at 2.00 Å) [LiO₄, with angles of 97 to 129°]", "H1 and H3": "1 O at 0.99 to 1.01 Å, facing 1 O at 1.54 to 1.67 Å (O–H···O 154 to 172°)", "H2": "1 O at 0.98 Å, facing 1 O at 1.79 Å (O–H···O 161°)", "H4, H5, H6 and H7": "1 C at 1.08 to 1.09 Å", "C1": "2 O at 1.26 and 1.27 Å (123° apart) and 1 C at 1.48 Å", "C2": "3 C (1 at 1.40, 1 at 1.41 and 1 at 1.48 Å)", "C3": "1 O at 1.35 Å and 2 C at 1.39 and 1.41 Å", "C4, C5, C6 and C7": "1 H at 1.08 to 1.09 Å and 2 C at 1.38 to 1.40 Å (C–C–C 119 to 121°)", "O1": "2 H at 0.98 and 0.99 Å (107° apart) and 2 Li at 1.98 and 2.00 Å (Li–O–Li 122°)", "O2 and O3": "1 C at 1.26 to 1.27 Å and 1 Li at 1.88 Å", "O4": "1 H at 1.01 Å and 1 C at 1.35 Å"}, "shortest_distances_of_other_pairs_Å": {"Li–Li": 3.47}, "lowest_mixture_of_other_formulas": [{"formula": "H2O", "space_group": "R-3", "share_of_atoms": 0.395, "formation_energy_eV_per_atom": -1.067, "structure_is_from": "the Materials Project"}, {"formula": "C", "share_of_atoms": 0.316}, {"formula": "Li2CO3", "space_group": "C2/c", "share_of_atoms": 0.158, "formation_energy_eV_per_atom": -2.05, "structure_is_from": "the Materials Project"}, {"formula": "CH4", "space_group": "I-43m", "share_of_atoms": 0.132, "formation_energy_eV_per_atom": -0.258, "structure_is_from": "the Materials Project"}], "energy_above_that_mixture_meV_per_atom": 133}, "structure": {"cell": {"a": 12.871, "b": 4.673, "c": 12.708, "beta": 109.86}, "sites": [["Li", "4e", 0.0037, 0.0501, 0.3523], ["H", "4e", 0.0959, -0.0215, 0.8491], ["H", "4e", 0.142, 0.2192, 0.7897], ["H", "4e", 0.1816, 0.6048, 0.7142], ["H", "4e", 0.2864, 0.5833, 0.4201], ["H", "4e", 0.3888, 0.0628, 0.7808], ["H", "4e", 0.4401, 0.2303, 0.4696], ["H", "4e", 0.488, -0.034, 0.6497], ["C", "4e", 0.1549, 0.7183, 0.5386], ["C", "4e", 0.2509, 0.5212, 0.5711], ["C", "4e", 0.2837, 0.118, 0.1757], ["C", "4e", 0.309, 0.0347, 0.9982], ["C", "4e", 0.3673, 0.177, 0.7019], ["C", "4e", 0.3949, 0.2298, 0.0261], ["C", "4e", 0.4224, 0.1235, 0.6274], ["O", "4e", 0.0737, 0.1379, 0.7946], ["O", "4e", 0.1136, 0.7035, 0.938], ["O", "4e", 0.1165, 0.7061, 0.1145], ["O", "4e", 0.2353, 0.0538, 0.2519]], "relaxed_in": "r²SCAN+rVV10", "before_relaxation": {"source": "a measured one from the Crystallography Open Database", "space_group": "P2_1/c", "cell": {"a": 13.115, "b": 4.699, "c": 12.807, "beta": 107.9}, "sites": [["Li", "4e", 0.0012, 0.028, 0.3529], ["H", "4e", 0.0907, 0.017, 0.8435], ["H", "4e", 0.1353, 0.243, 0.7845], ["H", "4e", 0.188, 0.627, 0.716], ["H", "4e", 0.2821, 0.562, 0.4204], ["H", "4e", 0.3863, 0.12, 0.7708], ["H", "4e", 0.4294, 0.249, 0.4705], ["H", "4e", 0.4785, 0.005, 0.645], ["C", "4e", 0.1515, 0.7205, 0.5356], ["C", "4e", 0.2479, 0.5317, 0.5681], ["C", "4e", 0.2825, 0.0924, 0.1731], ["C", "4e", 0.3043, 0.0298, 0.9944], ["C", "4e", 0.3665, 0.2126, 0.6995], ["C", "4e", 0.3899, 0.2165, 0.0224], ["C", "4e", 0.4195, 0.153, 0.6244], ["O", "4e", 0.0729, 0.1613, 0.7929], ["O", "4e", 0.1091, 0.722, 0.9355], ["O", "4e", 0.1154, 0.6914, 0.111], ["O", "4e", 0.2348, 0.0255, 0.2506]]}}, "measured": ["Measured at 143 K: a = 13.115 Å, b = 4.699 Å, c = 12.807 Å and β = 107.90° (Wiesbrock and Schmidbaur, CrystEngComm, 2003; COD 7216314). The relaxed volume is 4.3% smaller. In the measured cell, the relaxed fractional coordinates put every atom but H within 0.17 Å of its measured place, and every H within 0.30 Å. A measured place of H is often rough, above all where it was found with X-rays, which hardly see H and put it too near the atom that it is bonded to."], "notes_on_the_results": {"notes": ["DFT reaches this structure both by itself and after a learned potential has taken the relaxation's first steps. No distortion of lower symmetry was looked for, except any that an order of spins or orbitals brings, so the crystal may be unstable against one.", "Through its 4 O, Li shares corners with 2 Li (Li–O–Li 122°). That count leaves out C.", "The strongest bonds, judged by their lengths, form layers, and the shortest contact between those is H–H at 2.22 Å. Between atoms other than H it is C–C at 3.52 Å.", "No moments survive from a start with parallel spins.", "The band gap is direct, at Γ."]}, "run_times": {"relaxation_and_ground_state": ["The learned potential PET-MAD, first guess at the structure, which DFT may not use (76 atoms): 48 s on 4 vCPUs (Intel Xeon).", "r²SCAN+rVV10 single point, 2 runs (76 atoms, 16 k-points, spin-polarised): 15 to 17 s each on 16 vCPUs (AMD EPYC).", "r²SCAN+rVV10 relaxation, 4 runs (76 atoms): from 13 s (16 k-points, 2 steps) to 54 s (16 k-points, 17 steps) on 16 vCPUs (AMD EPYC), summing to 2.0 min.", "r²SCAN+rVV10 single point with band energies, 2 runs (76 atoms, 16 k-points): 13 s (bands at 5 k-points) and 25 s (bands at 55 k-points) on 16 vCPUs (AMD EPYC).", "Together these used 54 vCPU-minutes."]}}